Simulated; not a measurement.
{"formula": "C2H4N8O2Zn", "space_group": "C2/c", "property": "phonon spectrum", "method": {"name": "harmonic phonons by finite displacements in r²SCAN+rVV10", "program": "The DFT code for the forces and phonopy 4.13 for the interpolation, with our own scripts for the force constants and sums", "known_error": "In our tests of r²SCAN on insulators without moments, the highest optical frequency at Γ, without any longitudinal shift, was typically 1.3% from the measured one (91 crystals) and the entropy at 298 K 1.2% (62), with nine in ten within about 6 and 4%, but one soft polar mode was 30% too low."}, "notes": ["The force constants are from frozen waves at 6 distinct wavevectors, on a superlattice that is at least 14 Å across.", "The LO–TO splitting is from Born charges and ε∞ found by perturbation theory with r²SCAN.", "The optical frequencies at Γ are without the shift of the longitudinal modes.", "The sums over the modes are given whether or not the crystal survives to each temperature, and leave out anharmonicity and thermal expansion.", "An instability between the calculated wavevectors could be missed, as could a weak one to a uniform strain.", "The Debye temperature is that of a Debye spectrum with the same mean frequency, and can lie far from the usual one, which rests on the sound waves.", "Wavevectors q are in the reciprocal axes of the conventional cell. After ≡ comes the shortest equivalent one.", "The remaining notes are on the crystal's structure and ground state.", "The gap in r²SCAN+rVV10 is typically 20 to 30% too narrow, by our tests."], "caution": "Some of these results are doubtful; see the notes after them.", "structure": {"cell": {"a": 10.687, "b": 10.424, "c": 7.486, "beta": 127.69}, "sites": [["Zn", "4e", 0, 0.2138, 0.25], ["C", "8f", 0.0835, 0.4943, 0.3418], ["O", "8f", 0.005, 0.2211, 0.5284], ["N", "8f", 0.1638, 0.3842, 0.4025], ["N", "8f", 0.1755, 0.4093, 0.9759], ["N", "8f", 0.1834, 0.038, 0.8757], ["N", "8f", 0.1906, 0.0848, 0.42], ["H", "8f", 0.0458, 0.1504, 0.6367], ["H", "8f", 0.0771, 0.2686, 0.9779]], "relaxed_in": "r²SCAN+rVV10", "starting_structure": "a measured one from the Crystallography Open Database"}, "values": {"has_imaginary_modes": false, "highest_frequency_cm-1": 3498, "optical_frequencies_at_gamma_cm-1": [67, 73, 81, 100, 111, 112, 113, 130, 134, 135, 137, 141, 142, 162, 169, 186, 186, 193, 196, 198, 207, 216, 221, 227, 236, 237, 245, 264, 271, 337, 372, 388, 397, 405, 410, 469, 475, 498, 501, 619, 624, 635, 639, 681, 684, 691, 693, 738, 739, 744, 745, 749, 753, 793, 794, 832, 838, 853, 853, 1047, 1047, 1084, 1084, 1102, 1105, 1117, 1118, 1126, 1133, 1151, 1152, 1196, 1197, 1209, 1211, 1238, 1239, 1269, 1269, 1357, 1359, 1370, 1375, 1468, 1471, 1585, 1597, 1629, 1630, 1647, 1647, 3329, 3333, 3335, 3335, 3430, 3433, 3435, 3450], "highest_longitudinal_frequency_at_gamma_cm-1": 3498, "frequencies_at_zone_boundary_cm-1": {"q = (1, 0, 0) ≡ (0, 1, 0)": [35, 60, 68, 75, 81, 99, 106, 107, 109, 114, 120, 133, 134, 135, 147, 159, 170, 176, 186, 189, 194, 199, 202, 206, 215, 217, 220, 234, 236, 248, 260, 262, 355, 356, 391, 397, 403, 409, 465, 469, 498, 501, 619, 624, 640, 643, 682, 684, 694, 736, 738, 744, 746, 747, 749, 754, 793, 795, 828, 839, 848, 852, 1045, 1051, 1082, 1086, 1102, 1105, 1117, 1118, 1130, 1130, 1149, 1160, 1196, 1198, 1210, 1214, 1236, 1240, 1268, 1270, 1357, 1360, 1370, 1376, 1469, 1470, 1584, 1592, 1630, 1630, 1647, 1647, 3333, 3338, 3341, 3348, 3427, 3440, 3447, 3465], "q = (1/2, 1/2, 1/2)": [35, 54, 58, 69, 78, 92, 96, 105, 106, 123, 127, 129, 132, 143, 144, 146, 171, 178, 183, 187, 191, 201, 201, 212, 213, 222, 228, 236, 242, 244, 253, 274, 348, 364, 387, 402, 404, 410, 469, 471, 496, 504, 617, 629, 636, 640, 683, 687, 693, 718, 738, 739, 744, 746, 751, 753, 794, 794, 836, 836, 850, 853, 1047, 1048, 1084, 1084, 1103, 1104, 1117, 1118, 1128, 1131, 1152, 1154, 1196, 1197, 1211, 1211, 1237, 1240, 1268, 1269, 1357, 1359, 1373, 1374, 1470, 1470, 1585, 1596, 1629, 1630, 1647, 1647, 3330, 3333, 3339, 3346, 3430, 3436, 3438, 3473], "q = (1/2, 1/2, 0)": [44, 51, 63, 75, 87, 94, 110, 111, 124, 126, 127, 131, 138, 139, 148, 154, 176, 177, 180, 184, 194, 196, 203, 203, 215, 215, 230, 235, 240, 242, 250, 266, 354, 362, 386, 391, 409, 409, 459, 461, 504, 504, 621, 631, 642, 647, 682, 685, 701, 713, 737, 738, 745, 746, 749, 753, 793, 795, 833, 838, 847, 854, 1046, 1050, 1085, 1088, 1101, 1102, 1117, 1117, 1129, 1133, 1149, 1154, 1200, 1201, 1206, 1209, 1239, 1241, 1267, 1267, 1358, 1360, 1370, 1376, 1469, 1472, 1591, 1594, 1629, 1629, 1647, 1647, 3332, 3335, 3336, 3347, 3434, 3436, 3439, 3459], "q = (0, 0, 1/2)": [54, 54, 71, 71, 82, 82, 116, 116, 120, 120, 130, 130, 136, 136, 150, 150, 176, 176, 187, 187, 189, 189, 205, 205, 221, 221, 229, 229, 243, 243, 256, 256, 361, 361, 393, 393, 407, 407, 459, 459, 504, 504, 631, 631, 647, 647, 682, 682, 696, 696, 738, 738, 745, 745, 752, 752, 794, 794, 836, 836, 853, 853, 1048, 1048, 1086, 1086, 1102, 1102, 1117, 1117, 1131, 1131, 1152, 1152, 1200, 1200, 1207, 1207, 1240, 1240, 1267, 1267, 1359, 1359, 1372, 1372, 1471, 1471, 1590, 1590, 1629, 1629, 1647, 1647, 3332, 3332, 3336, 3336, 3440, 3440, 3448, 3448], "q = (1, 0, 1/2)": [58, 58, 69, 69, 89, 89, 111, 111, 124, 124, 132, 132, 139, 139, 156, 156, 170, 170, 189, 189, 197, 197, 200, 200, 218, 218, 230, 230, 235, 235, 259, 259, 351, 351, 392, 392, 407, 407, 462, 462, 504, 504, 622, 622, 639, 639, 688, 688, 703, 703, 737, 737, 745, 745, 751, 751, 794, 794, 834, 834, 851, 851, 1048, 1048, 1087, 1087, 1101, 1101, 1117, 1117, 1131, 1131, 1151, 1151, 1201, 1201, 1208, 1208, 1240, 1240, 1267, 1267, 1359, 1359, 1372, 1372, 1470, 1470, 1591, 1591, 1629, 1629, 1646, 1646, 3332, 3332, 3349, 3349, 3432, 3432, 3443, 3443]}, "dispersion_cm-1": {"(ζ, 0, 0)": {"ζ = 0": [0, 0, 0, 67, 73, 81, 100, 112, 113, 115, 130, 135, 136, 141, 142, 150, 162, "…", 3341, 3433, 3435, 3450, 3451], "ζ = 1/2*": [47, 57, 72, 83, 84, 100, 102, 109, 117, 120, 134, 134, 139, 142, 145, "…", 3342, 3435, 3436, 3442, 3451], "ζ = 1": [35, 60, 68, 75, 81, 99, 106, 107, 109, 114, 119, 133, 134, 135, 147, "…", 3348, 3427, 3440, 3447, 3465]}, "(0, ζ, 0)": {"ζ = 0": [0, 0, 0, 67, 73, 83, 100, 111, 112, 113, 130, 134, 135, 137, 141, 145, 162, "…", 3344, 3430, 3433, 3435, 3498], "ζ = 1/2*": [12, 47, 66, 66, 80, 89, 96, 103, 112, 121, 123, 130, 132, 136, 146, "…", 3343, 3427, 3436, 3438, 3486], "ζ = 1": [35, 60, 68, 75, 81, 99, 106, 107, 109, 114, 119, 133, 134, 135, 147, "…", 3348, 3427, 3440, 3447, 3465]}, "(0, 0, ζ)": {"ζ = 0": [0, 0, 0, 67, 73, 81, 100, 111, 112, 113, 130, 135, 136, 141, 142, 157, 162, "…", 3336, 3433, 3435, 3450, 3460], "ζ = 1/4*": [26, 35, 61, 72, 79, 95, 96, 105, 117, 124, 129, 131, 139, 141, 143, "…", 3336, 3434, 3438, 3448, 3457], "ζ = 1/2": [54, 54, 71, 71, 82, 82, 116, 116, 120, 120, 130, 130, 136, 136, 150, 150, 176, 176, 187, 187, 189, 189, 205, 205, 221, 221, 229, 229, 243, 243, "…", 1647, 1647, 3332, 3332, 3336, 3336, 3439, 3439, 3448, 3448]}}, "density_of_states": {"bin_width_cm-1": 200, "percent_of_modes": [22, 13, 6, 16, 4, 13, 10, 4, 4, 0, 0, 0, 0, 0, 0, 0, 4, 4]}, "mean_frequency_cm-1": 906, "mean_frequency_by_element_cm-1": {"Zn": 157, "C": 965, "O": 399, "N": 729, "H": 1674}, "debye_temperature_of_the_mean_frequency_K": 1739, "widest_gap_cm-1": 1681, "branch_groups": [{"branches": 32, "range_cm-1": [0, 290], "kinetic_energy_percent": {"N": 48, "O": 24, "Zn": 17}}, {"branches": 2, "range_cm-1": [337, 372], "kinetic_energy_percent": {"O": 81}}, {"branches": 4, "range_cm-1": [384, 411], "kinetic_energy_percent": {"N": 37, "O": 36, "C": 13}}, {"branches": 2, "range_cm-1": [458, 476], "kinetic_energy_percent": {"N": 88}}, {"branches": 2, "range_cm-1": [495, 505], "kinetic_energy_percent": {"N": 71, "C": 21}}, {"branches": 4, "range_cm-1": [615, 666], "kinetic_energy_percent": {"H": 94}}, {"branches": 10, "range_cm-1": [681, 754], "kinetic_energy_percent": {"N": 52, "H": 37}}, {"branches": 2, "range_cm-1": [793, 795], "kinetic_energy_percent": {"C": 65, "N": 33}}, {"branches": 2, "range_cm-1": [828, 839], "kinetic_energy_percent": {"H": 95}}, {"branches": 2, "range_cm-1": [847, 855], "kinetic_energy_percent": {"H": 96}}, {"branches": 2, "range_cm-1": [1045, 1051], "kinetic_energy_percent": {"N": 75, "C": 25}}, {"branches": 2, "range_cm-1": [1082, 1088], "kinetic_energy_percent": {"N": 92}}, {"branches": 2, "range_cm-1": [1101, 1106], "kinetic_energy_percent": {"N": 94}}, {"branches": 2, "range_cm-1": [1116, 1118], "kinetic_energy_percent": {"N": 97}}, {"branches": 2, "range_cm-1": [1126, 1133], "kinetic_energy_percent": {"N": 99}}, {"branches": 2, "range_cm-1": [1149, 1160], "kinetic_energy_percent": {"N": 100}}, {"branches": 4, "range_cm-1": [1196, 1214], "kinetic_energy_percent": {"N": 99}}, {"branches": 2, "range_cm-1": [1236, 1242], "kinetic_energy_percent": {"N": 91}}, {"branches": 2, "range_cm-1": [1267, 1270], "kinetic_energy_percent": {"N": 100}}, {"branches": 2, "range_cm-1": [1357, 1361], "kinetic_energy_percent": {"N": 53, "C": 46}}, {"branches": 2, "range_cm-1": [1370, 1379], "kinetic_energy_percent": {"C": 57, "N": 43}}, {"branches": 2, "range_cm-1": [1468, 1472], "kinetic_energy_percent": {"C": 66, "N": 34}}, {"branches": 2, "range_cm-1": [1584, 1603], "kinetic_energy_percent": {"H": 93}}, {"branches": 2, "range_cm-1": [1629, 1630], "kinetic_energy_percent": {"C": 90}}, {"branches": 2, "range_cm-1": [1646, 1648], "kinetic_energy_percent": {"H": 91}}, {"branches": 4, "range_cm-1": [3329, 3360], "kinetic_energy_percent": {"H": 95}}, {"branches": 4, "range_cm-1": [3427, 3498], "kinetic_energy_percent": {"H": 93}}], "zero_point_energy_meV_per_atom": 168.6, "vibrational_free_energy_meV_per_atom": {"50 K": 168, "100 K": 167, "200 K": 161, "298 K": 150, "600 K": 93, "1000 K": -25}, "vibrational_entropy_J_per_K_mol_atoms": {"50 K": 1.2, "100 K": 3.8, "200 K": 8.7, "298 K": 12.8, "600 K": 23.1, "1000 K": 32.9}, "isochoric_heat_capacity_J_per_K_mol_atoms": {"50 K": 2.3, "100 K": 5.3, "200 K": 8.9, "298 K": 11.7, "600 K": 17.6, "1000 K": 20.9}, "isochoric_specific_heat_at_298_K_J_per_g_K": 0.84, "mean_on_site_force_constant_N_per_m": {"Zn": 130, "C": 860, "O": 562, "N": 615, "H": 253}, "rms_displacement_along_one_axis_at_298_K_Å": null, "rms_displacement_along_one_axis_at_0_K_Å": null, "rms_displacement_by_axis_at_298_K_Å": null}, "ground_state": {"method": "r²SCAN+rVV10", "program": "dft", "energy_above_hull_meV_per_atom": 230, "magnetic_order": "none"}, "notes_on_the_results": {"notes": ["No mode is imaginary at the wavevectors that were calculated. Between them the interpolation dips to 5i cm⁻¹ in a few modes, which is probably its own error. Calculated directly at q = (0, 1/4, 0), where it gave 5i, the lowest mode is 8 cm⁻¹.", "The zone's boundary is listed only where a wave doubles the cell. The softest mode there has 40% of its kinetic energy on N, 39% on Zn and 18% on O, and moves the atoms mostly along c.", "The displacements are unsettled and may be far off, and the sums at 50 to 200 K are less sure than the rest, since they rest on the longest waves, which the interpolation makes too soft.", "The dispersion's lines are in the reciprocal axes of the conventional cell, and run from Γ up to the wave that doubles the primitive cell. A point with * is interpolated, which is least sure for the lowest branches, and can make a real mode imaginary. At ζ = 0 the longitudinal modes have their shift for that direction. Here the interpolation may well make the lowest modes too soft. Only the lowest and the highest modes are listed, and … stands for the rest."]}, "run_times": {"this_property": ["r²SCAN+rVV10 single point, 263 runs: from 7 s (34 atoms, 4×4×4 k-mesh) to 2.4 min (272 atoms, 9 k-points) on 16 vCPUs, summing to 1.8 h.", "r²SCAN DFPT permittivity and Born charges with their ground state (34 atoms, 3×3×3 k-mesh, further k-points of its own for the field's response): 11 s on 16 vCPUs (AMD EPYC).", "phonopy, phonon spectrum and thermal properties from given force constants (34 atoms): 13 s on 4 vCPUs (AMD EPYC).", "phonopy, phonon density of states from given force constants (34 atoms): 6 s on 4 vCPUs (AMD EPYC).", "phonopy, phonon dispersion from given force constants (34 atoms): 3 s on 4 vCPUs (AMD EPYC).", "Together these used 29 vCPU-hours."]}}